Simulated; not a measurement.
{"formula": "C8H18N2NiP2S2", "space_group": "P2_1/c", "property": "spin–orbit splittings at the band edges", "method": {"name": "r²SCAN with spin–orbit coupling", "program": "dft", "known_error": "In our tests on 11 semiconductors with no atom heavier than tellurium, r²SCAN's split-off energies were typically 5% under the measured ones (in Carrier and Wei, arXiv:cond-mat/0403409), while its gaps are usually too narrow, and its spin splittings have had only one test against measurement (Sakano et al., arXiv:1205.3005)."}, "notes": ["The bands, and so the gap, were made self-consistent with spin–orbit coupling, with no atom moved.", "The crystal has an inversion, which with time reversal keeps every level twofold, so no band's spins are split.", "The remaining notes are on the crystal's structure and ground state.", "In a crystal of molecules, the gap in r²SCAN+rVV10 was typically 35 to 45% narrower than by G₀W₀ in our tests."], "structure": {"cell": {"a": 6.24, "b": 6.858, "c": 17.321, "beta": 111.61}, "sites": [["N", "4e", 0.2027, 0.1333, 0.968], ["H", "4e", 0.0794, 0.022, 0.5681], ["H", "4e", 0.1167, 0.5449, 0.3125], ["H", "4e", 0.1187, 0.0284, 0.675], ["H", "4e", 0.1197, 0.615, 0.7085], ["H", "4e", 0.1508, 0.5977, 0.9027], ["H", "4e", 0.16, 0.1118, 0.2621], ["H", "4e", 0.4983, 0.2538, 0.7258], ["H", "4e", 0.5089, 0.2398, 0.6241], ["H", "4e", 0.4761, 0.5286, 0.3275], ["Ni", "2a", 0, 0, 0], ["C", "4e", 0.036, 0.1007, 0.6151], ["C", "4e", 0.0688, 0.0382, 0.203], ["C", "4e", 0.3408, 0.2086, 0.9465], ["C", "4e", 0.4493, 0.1745, 0.1653], ["P", "4e", 0.1385, 0.1507, 0.1206], ["S", "4e", 0.4722, 0.6868, 0.0842]], "relaxed_in": "r²SCAN+rVV10", "starting_structure": "a measured one from the Crystallography Open Database"}, "values": {"r²SCAN_gap_without_the_coupling_eV": 2.27, "r²SCAN_gap_with_the_coupling_eV": 2.26, "valence_top_at": "Γ", "conduction_bottom_at": "Γ", "valence_spin_splitting_meV": 0, "valence_spin_splitting_coefficient_α_eV_Å": 0, "conduction_spin_splitting_meV": 0, "conduction_spin_splitting_coefficient_α_eV_Å": 0}, "ground_state": {"method": "r²SCAN+rVV10", "program": "dft", "energy_above_hull_meV_per_atom": 127, "magnetic_order": "none"}, "notes_on_the_results": {"notes": ["Without the coupling, neither edge is a threefold level that lies clear of the other bands, so no split-off energy is given.", "The remaining notes are on the crystal's structure and ground state.", "Its volume ends 9% smaller than in the measured structure from which it began. The calculation leaves out thermal and zero-point expansion."]}, "run_times": {"this_property": ["r²SCAN single point, 2 runs (66 atoms): 6 s (18 k-points) and 22 s (60 k-points) on 16 vCPUs (Intel Xeon).", "r²SCAN single point with band energies, 2 runs (66 atoms, 18 k-points): 18 s (bands at 17 k-points) and 45 s (bands at 56 k-points) on 16 vCPUs (Intel Xeon).", "r²SCAN+SOC single point with band energies (66 atoms, 18 k-points, with a search for the band edges over many further k-points): 30 s on 16 vCPUs (Intel Xeon).", "Together these used 32 vCPU-minutes."]}}